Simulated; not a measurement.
{"material": "YCo2Si2", "structure_type": "ThCr2Si2 type", "space_group": "I4/mmm (139)", "method": "Plane-wave PAW DFT, on a perfect, fully ordered crystal. r²SCAN, PBEsol and RPBE each relaxed it at 0 K within its space group, and searched its primitive cell for a lower electronic or magnetic state. Each keeps its own lattice. The main method is r²SCAN, whose lattice and moments any further method takes, with no such search. Spin–orbit coupling is left out unless it's named. The linearised Boltzmann equation was solved with harmonic phonons and their couplings from density-functional perturbation theory. It leaves out thermal expansion, anharmonicity, defects, and scattering by other electrons or by spins. A mean resistivity is that of the mean conductivity. A mean free path is the Fermi surface's ρλ over the resistivity, unless it's weighted by the current.", "lab_check": "This method missed its lab check. At room temperature the main method differed from the measured phonon-limited resistivities of 10 compounds by a factor of 1.6 on average (7 too low). Studies of one compound can differ by 70%. It differed from 16 less certain values, most of which include defects' resistance, by a factor of 1.9 on average (15 too low).", "conventional_cell_by_method": {"r²SCAN": {"a_A": 3.8525, "c_A": 9.7246}, "PBEsol": {"a_A": 3.8328, "c_A": 9.6722}, "RPBE": {"a_A": 3.9061, "c_A": 9.8294}}, "primitive_cell_in_r²SCAN": {"vectors_A": [[-1.9262, 1.9262, 4.8623], [1.9262, -1.9262, 4.8623], [1.9262, 1.9262, -4.8623]], "fractional_sites": [["Y", 0.0, 0.0, 0.0], ["Co", 0.25, 0.75, 0.5], ["Co", 0.75, 0.25, 0.5], ["Si", 0.6296, 0.6296, 0.0], ["Si", 0.3704, 0.3704, 0.0]]}, "by_method": {"r²SCAN": {"resistivity_uohm_cm": {"295 K": {"along a": 16.3, "along c": 7.89, "mean": 12.0}, "373 K": {"along a": 21.8, "along c": 10.5, "mean": 16.0}, "673 K": {"along a": 42.5, "along c": 20.3, "mean": 31.2}}, "at_295_K": {"mean_free_path_nm": {"along a": 11.2, "along c": 13.8}, "current_weighted_mean_free_path_nm": {"along a": 12.6, "along c": 14.4}}, "on_the_0_K_Fermi_surface": {"electron_phonon_coupling": 0.171, "transport_coupling": {"along a": 0.191, "along c": 0.197}, "log_mean_phonon_meV": 26.8, "squared_plasma_energy_eV2": {"along a": 12.0, "along c": 26.3}}}, "PBEsol": {"resistivity_uohm_cm": {"295 K": {"along a": 17.3, "along c": 9.67, "mean": 13.7}, "373 K": {"along a": 23.1, "along c": 12.8, "mean": 18.2}, "673 K": {"along a": 44.8, "along c": 23.8, "mean": 34.7}}, "at_295_K": {"mean_free_path_nm": {"along a": 9.22, "along c": 11.1}, "current_weighted_mean_free_path_nm": {"along a": 10.6, "along c": 11.9}}, "on_the_0_K_Fermi_surface": {"electron_phonon_coupling": 0.19, "transport_coupling": {"along a": 0.202, "along c": 0.212}, "log_mean_phonon_meV": 25.5, "squared_plasma_energy_eV2": {"along a": 12.0, "along c": 23.3}}}, "RPBE": {"resistivity_uohm_cm": {"295 K": {"along a": 18.9, "along c": 10.4, "mean": 14.9}, "373 K": {"along a": 25.1, "along c": 13.8, "mean": 19.7}, "673 K": {"along a": 48.9, "along c": 25.7, "mean": 37.6}}, "at_295_K": {"mean_free_path_nm": {"along a": 8.81, "along c": 10.7}, "current_weighted_mean_free_path_nm": {"along a": 10.1, "along c": 11.4}}, "on_the_0_K_Fermi_surface": {"electron_phonon_coupling": 0.186, "transport_coupling": {"along a": 0.199, "along c": 0.209}, "log_mean_phonon_meV": 24.6, "squared_plasma_energy_eV2": {"along a": 11.0, "along c": 21.4}}}, "r²SCAN with spin–orbit coupling": {"resistivity_uohm_cm": {"295 K": {"along a": 16.4, "along c": 7.96, "mean": 12.1}, "373 K": {"along a": 21.9, "along c": 10.6, "mean": 16.1}, "673 K": {"along a": 42.7, "along c": 20.5, "mean": 31.4}}, "at_295_K": {"mean_free_path_nm": {"along a": 11.2, "along c": 13.7}, "current_weighted_mean_free_path_nm": {"along a": 12.5, "along c": 14.3}}, "on_the_0_K_Fermi_surface": {"electron_phonon_coupling": 0.172, "transport_coupling": {"along a": 0.19, "along c": 0.196}, "log_mean_phonon_meV": 26.8, "squared_plasma_energy_eV2": {"along a": 11.9, "along c": 26.0}}}}, "mean_resistivity_at_295_K": {"range_across_methods_as_percent_of_their_mean": 21.0, "over_copper's_in_the_same_functional": {"r²SCAN": 7.26, "PBEsol": 8.45, "RPBE": 7.97, "r²SCAN with spin–orbit coupling": 7.3}}, "convergence_in_r²SCAN_at_295_K": {"meshes": {"electrons": [20, 20, 20], "phonons": [4, 4, 4], "scattering": [16, 16, 16]}, "compared_with": "only a scattering mesh of half the divisions", "largest_change_of_the_resistivity_along_an_axis_percent": 0.3}, "run_times": ["r²SCAN relaxation of the crystal, with a search for lower electronic states, in the DFT code (5 atoms): 345 s on 32 vCPUs (AMD EPYC).", "PBEsol relaxation of the crystal, with a search for lower electronic states, in the DFT code (5 atoms): 151 s on 32 vCPUs (AMD EPYC).", "RPBE relaxation of the crystal, with a search for lower electronic states, in the DFT code (5 atoms): 194 s on 32 vCPUs (AMD EPYC).", "r²SCAN phonons and phonon-limited resistivity, in the DFT code, 2 runs (5 atoms): 1,499 to 1,967 s each on 32 vCPUs (AMD EPYC).", "PBEsol phonons and phonon-limited resistivity, in the DFT code, 2 runs (5 atoms): 561 to 1,025 s each on 32 vCPUs (AMD EPYC).", "RPBE phonons and phonon-limited resistivity, in the DFT code, 2 runs (5 atoms): 641 to 813 s each on 32 vCPUs (AMD EPYC).", "r²SCAN with spin–orbit coupling phonons and phonon-limited resistivity, in the DFT code, 2 runs (5 atoms): 399 to 479 s each on one H100."]}